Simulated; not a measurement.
{"formula": "Ti4Ni2In5", "space_group": "P2/m", "property": "magnetic ordering temperature, exchange couplings and magnons", "method": {"name": "r²SCAN linear response, with a classical Monte Carlo", "program": "The DFT code and UppASD 6.0.2"}, "notes": ["The spins are turned slightly, with all the electrons free to relax, and the energy is mapped on E = −Σ J e·e over pairs of unit vectors, so a positive J favours parallel spins.", "The model leaves out anisotropy, which can hold a collinear order against a small gain.", "The Curie–Weiss temperature is much rougher than an ordering temperature, and can have the wrong sign where couplings compete.", "A coupling's neighbours are the number of such pairs that an atom of its first site has, on average.", "An element's sites are numbered as they come in the structure.", "The remaining notes are on the crystal's structure and ground state.", "r²SCAN can give a metal moments that are too large, or that the real one lacks, and can choose the wrong order."], "caution": "The crystal's structure or ground state is in some doubt; see the notes after the results.", "structure": {"cell": {"a": 7.276, "b": 3.08, "c": 8.872, "beta": 94.72}, "sites": [["Ti", "2m", 0.302, 0, 0.562], ["Ti", "2m", 0.307, 0, 0.1557], ["Ni", "2n", 0.4251, 0.5, 0.372], ["In", "1b", 0, 0.5, 0], ["In", "2n", 0.0397, 0.5, 0.3361], ["In", "2n", 0.3504, 0.5, 0.8583]], "relaxed_in": "r²SCAN", "starting_structure": "a calculated one, made by putting other elements into a structure from the Materials Project or the Crystallography Open Database and relaxing it with the learned potential PET-OMat"}, "values": {"curie_temperature_K": null, "mean_field_temperature_K": 174, "curie_weiss_temperature_K": 23, "model_keeps_the_order": false, "magnon_bandwidth_meV": null, "mean_spins_with_what_they_induce_μB": {"Ti1": 0.51, "Ti2": 0.61}, "chief_couplings": [{"pair": "Ti1–Ti1", "distance_Å": 3.08, "neighbours": 2, "spins": "parallel", "J_meV": 7.0}, {"pair": "Ti1–Ti1", "distance_Å": 6.16, "neighbours": 2, "spins": "parallel", "J_meV": 1.9}, {"pair": "Ti2–Ti2", "distance_Å": 3.08, "neighbours": 2, "spins": "parallel", "J_meV": 8.4}, {"pair": "Ti2–Ti2", "distance_Å": 4.1, "neighbours": 1, "spins": "opposed", "J_meV": -6.4}, {"pair": "Ti2–Ti2", "distance_Å": 5.13, "neighbours": 2, "spins": "opposed", "J_meV": -1.4}, {"pair": "Ti2–Ti2", "distance_Å": 6.16, "neighbours": 2, "spins": "parallel", "J_meV": 3.9}, {"pair": "Ti1–Ti2", "distance_Å": 3.61, "neighbours": 1, "spins": "parallel", "J_meV": 0.03}, {"pair": "Ti1–Ti2", "distance_Å": 3.63, "neighbours": 1, "spins": "opposed", "J_meV": 0.38}, {"pair": "Ti1–Ti2", "distance_Å": 6.1, "neighbours": 2, "spins": "opposed", "J_meV": -1.1}, {"pair": "Ti1–Ti2", "distance_Å": 6.1, "neighbours": 2, "spins": "parallel", "J_meV": -0.8}]}, "ground_state": {"method": "r²SCAN", "program": "dft", "energy_above_hull_meV_per_atom": 19, "magnetic_order": "ferrimagnetic"}, "notes_on_the_results": {"notes": ["In this calculation it is a metal. The moment on Ni (0.23 μB) counts as induced, and not as a spin. Induced moments are by Hirshfeld's partitioning.", "All of one atom's couplings add up to: Ti1 +21.2, Ti2 +46.1 meV. In such a sum each counts as positive where it favours this order. The model fades them out between 12 and 24 Å, and each sum is of the faded ones, though the chief couplings are given whole. Couplings that aren't listed change these sums markedly. In the model, parallel spins lie 15 meV per spin above this order, with the structure held.", "Cooling periodic samples in UppASD finds nothing that counts as another order, but minimising the model's energy in our own scripts finds a coplanar state, such as a spiral, 0.03 meV per spin below this order. That gain is 0.2% of that state's energy. In that state the Ti1–Ti2 pairs at 4.74 Å that are parallel in this order have a mean cosine of +0.81, and the Ti1–Ti2 pairs at 6.10 Å that are parallel in this order have a mean cosine of +0.65.", "In a classical Monte Carlo (UppASD) a sample that wasn't shaped for the lower state orders at 129 K, against 174 K in mean field. Since that state isn't the collinear order that was calculated, only the mean-field figure, which is nearly the same for both, is given as a value. In two directions or three the order has next to no stiffness against a slow twist, since its couplings are weak there, or cancel. The Monte Carlo's figure then rests on what little holds the order together, and on the shape of the sample that was simulated, so it isn't given as a value. Whether and where the real crystal orders would also depend on quantum fluctuations and on the anisotropy, which is left out. In a ferrimagnet the Curie–Weiss temperature describes only the susceptibility far above the transition, and says little about the transition itself.", "The response is on a k-mesh of 448 points, with a smearing of 0.1 eV.", "A metal's distant couplings converge slowly. In our test on 142 metals of up to 16 atoms, by the force theorem, a k-mesh 1.5 times as fine, with the couplings faded out by 36 Å, changed the mean-field temperature by a median 1%. It changed those stiffnesses and magnon speeds that we would give as values by a median 3%, and one in ten by over 14%, and it reversed the order's stability against small turns in 9 of the metals.", "The remaining notes are on the crystal's structure and ground state.", "In its magnetic order, a distortion shifts atoms by up to 0.02 Å, which is averaged out in the structure that is given."]}, "run_times": {"this_property": ["r²SCAN single point (11 atoms, 84 k-points, spin-polarised, light settings): 23 s on 4 vCPUs (AMD EPYC).", "r²SCAN single point with exchange couplings (11 atoms, 448 k-points, spin-polarised): 26 min on 16 vCPUs (Intel Xeon).", "UppASD, classical Heisenberg Monte Carlo temperature scan with the model's ground state (3 spins and 1,312 couplings per cell, supercells of some thousands of spins): 10 min on 2 vCPUs (AMD EPYC).", "Together these used 7.2 vCPU-hours."]}}